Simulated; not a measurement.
{"formula": "CrRh4Pt", "space_group": "Pmmm", "property": "plasma frequency and Fermi velocity", "method": {"name": "r²SCAN", "program": "The DFT code and BoltzTraP2 26.3.1", "known_error": "In our tests on 28 metals, its plasma frequencies missed the measured ones by 13% in the median and were mostly too high, most of all in the magnets Fe and FeSn, at 1.7 and 2.6 times the measured."}, "notes": ["BoltzTraP2 interpolated the bands from 10425 irreducible k-points. The sums over the Fermi surface are at 300 K, without spin–orbit coupling. The plasma frequency is Drude's, unscreened. All electrons are taken to have one mean free path λ, which isn't calculated. Correlations that make electrons heavier are left out.", "These are the figures of the magnetic order that is given, and can change much with that order.", "The remaining notes are on the crystal's structure and ground state.", "r²SCAN puts the magnetic metals Cr, Fe and Co too low in energy beside many of their compounds, so one that has been made can seem unstable, most of all where that element is among its competing phases.", "r²SCAN can give a metal moments that are too large, or that the real one lacks, and can choose the wrong order."], "structure": {"cell": {"a": 2.703, "b": 3.806, "c": 8.097}, "sites": [["Cr", "1a", 0, 0, 0], ["Rh", "2q", 0, 0, 0.3246], ["Rh", "2t", 0.5, 0.5, 0.1609], ["Pt", "1h", 0.5, 0.5, 0.5]], "relaxed_in": "r²SCAN", "starting_structure": "a calculated one from the Alexandria database"}, "values": {"plasma_frequency_eV": 4.68, "rms_fermi_velocity_1e5_m_per_s": 3.2, "resistivity_times_mean_free_path_1e-16_ohm_m2": 7.98, "lowest_plasma_frequency_eV": 3.94, "highest_plasma_frequency_eV": 5.45, "resistivity_times_mean_free_path_along_best_axis_1e-16_ohm_m2": 6.49, "resistivity_times_mean_free_path_along_worst_axis_1e-16_ohm_m2": 9.97}, "ground_state": {"method": "r²SCAN", "program": "dft", "energy_above_hull_meV_per_atom": 72, "magnetic_order": "antiferromagnetic"}, "notes_on_the_results": {"notes": ["The plasma frequency is 5.45 eV along a, 4.54 along b and 3.94 along c, with a root mean square of 4.68. On their own k-mesh, these sums have 1.14 states per eV and atom at the Fermi level.", "The resistivity times λ is 6.49 × 10⁻¹⁶ Ω m² along a, 8.21 along b and 9.97 along c, with a harmonic mean of 7.98."]}, "run_times": {"this_property": ["r²SCAN single point with band energies, 50 runs (12 atoms, 486 k-points, spin-polarised): from 25 s (bands at 257 k-points) to 1.9 min (bands at 386 k-points) on 16 vCPUs, summing to 51 min.", "BoltzTraP2, band interpolation and Boltzmann transport, 4 runs (12 atoms, 28 bands): from 9 s (85 irreducible k-points) to 25 s (1,398 irreducible k-points) on 4 vCPUs (AMD EPYC), summing to 52 s.", "BoltzTraP2, band interpolation and Boltzmann transport, 2 runs (12 atoms, 28 bands): 60 s (3,666 irreducible k-points) and 6.5 min (10,425 irreducible k-points) on 32 vCPUs (AMD EPYC).", "Together these used 18 vCPU-hours."]}}